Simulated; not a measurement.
{"formula": "CsMnAs", "space_group": "P4/nmm", "property": "a calculation that gave no result", "of": {"calculation": "the peeling of one layer"}, "method": {"name": "the peeling of one layer, for the crystal as relaxed in r²SCAN+rVV10", "program": "The DFT code for the ground state"}, "notes": ["Those differ slightly, which adds to the error of any difference between the runs, and can by itself fail a check.", "The remaining notes are on the crystal's structure and ground state.", "Without a U, the gap in r²SCAN+rVV10 of a compound with moments on an open d shell can be several times too narrow.", "r²SCAN+rVV10 can choose the wrong magnetic order, or give one to a crystal that really has none."], "structure": {"origin_choice": 2, "cell": {"a": 4.388, "c": 8.78}, "sites": [["Cs", "2c", 0.25, 0.25, 0.3536], ["Mn", "2a", 0.75, 0.25, 0], ["As", "2c", 0.25, 0.25, 0.8412]], "relaxed_in": "r²SCAN+rVV10", "starting_structure": "a calculated one from the Materials Project"}, "ground_state": {"method": "r²SCAN+rVV10", "program": "dft", "energy_above_hull_meV_per_atom": 0, "magnetic_order": "antiferromagnetic"}, "notes_on_the_results": {"notes": ["One of the crystal's layers was to be taken out into vacuum, but the free layer's band gap or moments differ so much from the crystal's that its magnetic electrons may have settled in another state, so the two energies aren't compared."]}, "run_times": {"this_calculation": ["r²SCAN+rVV10 single point (12 atoms, 72 k-points, spin-polarised): 29 s on 4 vCPUs (AMD EPYC).", "r²SCAN+rVV10 single point (6 atoms, 36 k-points, spin-polarised, cell with vacuum): 3.4 min on 4 vCPUs (AMD EPYC).", "r²SCAN+rVV10 single point (6 atoms, 36 k-points, spin-polarised, cell with vacuum): 29 s on 16 vCPUs (AMD EPYC).", "Together these used 23 vCPU-minutes."]}}